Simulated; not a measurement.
{"series": "Core levels after a step on bare monoclinic HfO₂(-111): M(C₅H₅)(NMe₂)₃ dissociates at its bond to NMe₂", "what_changes": "the central atom M", "about": "These values are gathered from the members' own records, and the series may have further members that aren't given here. A pair of members is compared in the methods that have both. The methods disagree on it if two put it in opposite orders, each by more than any stated margin, and it's otherwise too close to tell if one is within that margin. Signs are counted likewise. A percentage is null where the mean size is within the margin. Agreement between methods doesn't show that they're right.", "quantities": [{"quantity": "N 1s binding energy from the clean face's vacuum level, in eV", "methods_and_checks": ["Plane-wave PAW DFT in VASP 6.6.1, as the difference of total energies with and without a core hole, corrected on a surface for the hole's periodic images. Each functional takes the same structure, which r²SCAN+rVV10 in our DFT code relaxed, mostly from a learned potential's proposal. Each element's binding energies are tied to one measured line, so the functionals' agreement on their size shows little, and it's their changes between members that test them. The runs have a frozen core, and on our test molecules r²SCAN's 2p shifts of Al, Si, P and S were on average 6 to 7% larger than all-electron PySCF's, by up to 0.6 eV, and some metals' were off by as large a share or more. A small shift whose initial- and final-state parts nearly cancel can be off by a larger one. A member with unlike atoms of an element gives the sort that its note names. Unless the quantity names an element, that atom can be of another element from one member to the next, as the one that binds comes first. Outside metals each face has its own zero, its vacuum level, so a change of binding energy between faces includes that of their potentials, and spectra wouldn't show it as it stands. Members can differ in their site and coverage, and their own records have the known errors."], "members": [{"member": "Hf", "note": "1s of N in C2H6N, bonded to 2 C, and to Hf of the surface; its sort is unchecked against measurements", "r²SCAN": 402.13, "HSE06": 402.13, "PBEsol": 402.34}, {"member": "Zr", "note": "1s of N in C9H17N2Zr, bonded to 2 C and Zr, and to Hf of the surface; its own record has a doubt; its sort is unchecked against measurements", "r²SCAN": 403.46, "HSE06": 403.52, "PBEsol": 403.66}], "agreement": {"margin": 0.1, "all methods": {"on_each_member's_sign": {"agree": 2, "disagree": 0}, "on_each_pair's_order": {"agree": 1, "disagree": 0}}, "HSE06 against r²SCAN": {"on_each_member's_sign": {"agree": 2, "disagree": 0}, "on_each_pair's_order": {"agree": 1, "disagree": 0}, "mean_difference": 0.03, "mean_absolute_difference_as_percent_of_the_mean_size": 0.0, "mean_absolute_difference_in_changes_between_members_as_percent_of_their_mean_size": 4.5}, "PBEsol against r²SCAN": {"on_each_member's_sign": {"agree": 2, "disagree": 0}, "on_each_pair's_order": {"agree": 1, "disagree": 0}, "mean_difference": 0.205, "mean_absolute_difference_as_percent_of_the_mean_size": 0.1, "mean_absolute_difference_in_changes_between_members_as_percent_of_their_mean_size": 0.8}}}, {"quantity": "C 1s binding energy from the clean face's vacuum level, in eV", "methods_and_checks": ["Plane-wave PAW DFT in VASP 6.6.1, as the difference of total energies with and without a core hole, corrected on a surface for the hole's periodic images. Each functional takes the same structure, which r²SCAN+rVV10 in our DFT code relaxed, mostly from a learned potential's proposal. Each element's binding energies are tied to one measured line, so the functionals' agreement on their size shows little, and it's their changes between members that test them. The runs have a frozen core, and on our test molecules r²SCAN's 2p shifts of Al, Si, P and S were on average 6 to 7% larger than all-electron PySCF's, by up to 0.6 eV, and some metals' were off by as large a share or more. A small shift whose initial- and final-state parts nearly cancel can be off by a larger one. A member with unlike atoms of an element gives the sort that its note names. Unless the quantity names an element, that atom can be of another element from one member to the next, as the one that binds comes first. Outside metals each face has its own zero, its vacuum level, so a change of binding energy between faces includes that of their potentials, and spectra wouldn't show it as it stands. Members can differ in their site and coverage, and their own records have the known errors."], "members": [{"member": "Hf", "note": "1s of C in C9H17HfN2, bonded to 3 H and N; its sort is unchecked against measurements", "r²SCAN": 290.76, "HSE06": 290.8, "PBEsol": 290.73}, {"member": "Zr", "note": "1s of C in C9H17N2Zr, bonded to 3 H and N; the mean of 3 at 290.68 and 1 at 291.07 in r²SCAN; its own record has a doubt; its sort is unchecked against measurements", "r²SCAN": 290.77, "HSE06": 290.83, "PBEsol": 290.73}], "agreement": {"margin": 0.1, "all methods": {"on_each_member's_sign": {"agree": 2, "disagree": 0}, "on_each_pair's_order": {"agree": 0, "disagree": 0, "too_close_to_tell": 1}}, "HSE06 against r²SCAN": {"on_each_member's_sign": {"agree": 2, "disagree": 0}, "on_each_pair's_order": {"agree": 0, "disagree": 0, "too_close_to_tell": 1}, "mean_difference": 0.05, "mean_absolute_difference_as_percent_of_the_mean_size": 0.0, "mean_absolute_difference_in_changes_between_members_as_percent_of_their_mean_size": null}, "PBEsol against r²SCAN": {"on_each_member's_sign": {"agree": 2, "disagree": 0}, "on_each_pair's_order": {"agree": 0, "disagree": 0, "too_close_to_tell": 1}, "mean_difference": -0.035, "mean_absolute_difference_as_percent_of_the_mean_size": 0.0, "mean_absolute_difference_in_changes_between_members_as_percent_of_their_mean_size": null}}}, {"quantity": "shift from the substrate's own line, of a surface atom that the species has changed, in eV", "methods_and_checks": ["Plane-wave PAW DFT in VASP 6.6.1, as the difference of total energies with and without a core hole, corrected on a surface for the hole's periodic images. Each functional takes the same structure, which r²SCAN+rVV10 in our DFT code relaxed, mostly from a learned potential's proposal. Each element's binding energies are tied to one measured line, so the functionals' agreement on their size shows little, and it's their changes between members that test them. The runs have a frozen core, and on our test molecules r²SCAN's 2p shifts of Al, Si, P and S were on average 6 to 7% larger than all-electron PySCF's, by up to 0.6 eV, and some metals' were off by as large a share or more. A small shift whose initial- and final-state parts nearly cancel can be off by a larger one. A member with unlike atoms of an element gives the sort that its note names. Unless the quantity names an element, that atom can be of another element from one member to the next, as the one that binds comes first. Outside metals each face has its own zero, its vacuum level, so a change of binding energy between faces includes that of their potentials, and spectra wouldn't show it as it stands. Members can differ in their site and coverage, and their own records have the known errors."], "members": [{"member": "Hf", "note": "1s of surface O bonded to 2 Hf, and to Hf of the species; its sort is unchecked against measurements", "r²SCAN": -0.28, "HSE06": -0.29, "PBEsol": -0.26}, {"member": "Zr", "note": "4f7/2 of surface Hf bonded to 6 O, and to N of the species; its own record has a doubt; its sort is unchecked against measurements", "r²SCAN": -0.03, "HSE06": 0.0, "PBEsol": -0.04}], "agreement": {"margin": 0.1, "all methods": {"on_each_member's_sign": {"agree": 1, "disagree": 0, "too_close_to_tell": 1}, "on_each_pair's_order": {"agree": 1, "disagree": 0}}, "HSE06 against r²SCAN": {"on_each_member's_sign": {"agree": 1, "disagree": 0, "too_close_to_tell": 1}, "on_each_pair's_order": {"agree": 1, "disagree": 0}, "mean_difference": 0.01, "mean_absolute_difference_as_percent_of_the_mean_size": 12.9, "mean_absolute_difference_in_changes_between_members_as_percent_of_their_mean_size": 16.0}, "PBEsol against r²SCAN": {"on_each_member's_sign": {"agree": 1, "disagree": 0, "too_close_to_tell": 1}, "on_each_pair's_order": {"agree": 1, "disagree": 0}, "mean_difference": 0.005, "mean_absolute_difference_as_percent_of_the_mean_size": 9.7, "mean_absolute_difference_in_changes_between_members_as_percent_of_their_mean_size": 12.0}}}]}